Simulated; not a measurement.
{"formula": "Cs3PtP2", "space_group": "C2/c", "property": "electric field gradients and quadrupole couplings", "method": {"name": "r²SCAN+rVV10", "program": "dft", "known_error": "In our tests on 74 crystals, 83 quadrupole couplings of various elements lay typically 10% from the measured ones, and within 25% four times in five, though small ones can be far off."}, "notes": ["The gradients are for atoms at rest. Vzz is the tensor's principal value of largest size. A coupling is the size of eQVzz/h, for the isotope's tabulated quadrupole moment Q (Stone, IAEA, INDC(NDS)-0833, 2021). A site's number counts its element's sites in the structure's order.", "Spin–orbit coupling is left out, which can move the gradients at and beside Pt. In our tests it moved some heavy elements' by next to nothing, and Bi's in Bi₂Se₃ by over half."], "caution": "Some of these results are doubtful; see the notes after them.", "structure": {"cell": {"a": 10.381, "b": 10.4, "c": 7.555, "beta": 95.06}, "sites": [["Cs", "4e", 0, 0.1077, 0.25], ["Cs", "8f", 0.1651, 0.4346, 0.4705], ["Pt", "4e", 0, 0.7666, 0.25], ["P", "8f", 0.2107, 0.2374, 0.8625]], "relaxed_in": "r²SCAN+rVV10", "starting_structure": "a calculated one from the Alexandria database"}, "values": {"sites": {"Cs1": {"Vzz_1e21_V_per_m2": 7.01, "asymmetry": 0.64, "Vzz_axis": "at 90° to its shortest bond (to Pt)", "isotope": "133Cs", "quadrupole_coupling_size_MHz": 0.582, "highest_NQR_line_MHz": 0.119}, "Cs2": {"Vzz_1e21_V_per_m2": 13.4, "asymmetry": 0.72, "Vzz_axis": "at 82° to its shortest bond (to P)", "isotope": "133Cs", "quadrupole_coupling_size_MHz": 1.11, "highest_NQR_line_MHz": 0.226}, "Pt": {"Vzz_1e21_V_per_m2": null}, "P": {"Vzz_1e21_V_per_m2": -6.51, "asymmetry": 0.46}}}, "ground_state": {"method": "r²SCAN+rVV10", "program": "dft", "energy_above_hull_meV_per_atom": 40, "magnetic_order": "none"}, "notes_on_the_results": {"notes": ["In 10²¹ V/m², Vzz comes out as −52.7 (asymmetry 0.13) at Pt. That isn't given as a value, since it's what is left of large parts that cancel, on which our codes have disagreed.", "At P, a coarser mesh of k-points may change the gradient by up to a quarter, or by 0.04 × 10²¹ V/m² where it is small.", "The remaining notes are on the crystal's structure and ground state.", "The ground state's bands, in r²SCAN+rVV10, touch or overlap only slightly, and that functional can close a real gap."]}, "run_times": {"this_property": ["r²SCAN+rVV10 single point with electric field gradients, 2 runs (12 atoms): 23 s (240 k-points) and 37 s (480 k-points) on 16 vCPUs (Intel Xeon)."]}}